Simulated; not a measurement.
{"formula": "Mg2ZrAg", "space_group": "P4/mmm", "property": "electric field gradients and quadrupole couplings", "method": {"name": "r²SCAN", "program": "dft", "known_error": "In our tests on 74 crystals, none a known magnet or with a U, 83 quadrupole couplings lay typically 10% from the measured ones, but small ones can be far off, and in four salts with nearly degenerate d orbitals Fe's Mössbauer splittings were mostly 1.6 to 3 times too large."}, "notes": ["The gradients are for atoms at rest. Vzz is the tensor's principal value of largest size. A coupling is the size of eQVzz/h, for the isotope's tabulated quadrupole moment Q (Stone, IAEA, INDC(NDS)-0833, 2021).", "The gradients are those of the magnetic state, whose order, uneven filling of the orbitals or slight distortion can give a site a gradient or an asymmetry that the structure's symmetry forbids. Where it makes a site's atoms differ, the largest is given. An NQR line leaves out the hyperfine field of that order, which would split it.", "The remaining notes are on the crystal's structure and ground state.", "r²SCAN can give a metal moments that are too large, or that the real one lacks, and can choose the wrong order."], "caution": "Some of these results are doubtful; see the notes after them.", "values": {"sites": {"Mg": {"Vzz_1e21_V_per_m2": -0.6, "asymmetry": 0.03, "Vzz_axis": "along c", "isotope": "25Mg", "quadrupole_coupling_size_MHz": 2.9, "highest_NQR_line_MHz": 0.87}, "Zr": {"Vzz_1e21_V_per_m2": -1.04, "asymmetry": 0.95, "isotope": "91Zr", "quadrupole_coupling_size_MHz": 4.42, "highest_NQR_line_MHz": 1.18}, "Ag": {"Vzz_1e21_V_per_m2": null}}}, "structure": {"cell": {"a": 3.103, "c": 8.431}, "sites": [["Mg", "2g", 0, 0, 0.2792], ["Zr", "1c", 0.5, 0.5, 0], ["Ag", "1d", 0.5, 0.5, 0.5]], "relaxed_in": "r²SCAN", "starting_structure": "a calculated one from the Alexandria database"}, "ground_state": {"method": "r²SCAN", "program": "dft", "energy_above_hull_meV_per_atom": 51, "magnetic_order": "antiferromagnetic", "kind_of_order_is_decided_in_this_method": false}, "notes_on_the_results": {"notes": ["In 10²¹ V/m², Vzz comes out as +0.05 (asymmetry 0.20) at Ag. That isn't given as a value, since it changes much with the k-points.", "Among the atoms of Mg, Vzz lies along 2 different directions.", "At Zr, a coarser mesh of k-points may change the gradient by up to a quarter, or by 0.04 × 10²¹ V/m² where it is small.", "Where the asymmetry is near 1, Vzz's sign and axis say little.", "The remaining notes are on the crystal's structure and ground state.", "The magnetic order is undecided, since the lowest states are too close to rank with confidence.", "In its magnetic order, a distortion shifts atoms by up to 0.03 Å, which is averaged out in the structure that is given."]}, "run_times": {"this_property": ["r²SCAN single point with electric field gradients, 2 runs (16 atoms, spin-polarised): 41 s (256 k-points) and 71 s (600 k-points) on 16 vCPUs (AMD EPYC)."]}}